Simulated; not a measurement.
{"formula": "Sc8C3OS3", "space_group": "R-3m", "property": "electric field gradients and quadrupole couplings", "method": {"name": "r²SCAN", "program": "dft", "known_error": "In our tests on 74 crystals, 83 quadrupole couplings of various elements lay typically 10% from the measured ones, and within 25% four times in five, though small ones can be far off."}, "notes": ["The gradients are for atoms at rest. Vzz is the tensor's principal value of largest size. A coupling is the size of eQVzz/h, for the isotope's tabulated quadrupole moment Q (Stone, IAEA, INDC(NDS)-0833, 2021). A site's number counts its element's sites in the structure's order."], "caution": "Some of these results are doubtful; see the notes after them.", "values": {"sites": {"Sc1": {"Vzz_1e21_V_per_m2": 0.41, "asymmetry": 0.0, "Vzz_axis": "along c", "isotope": "45Sc", "quadrupole_coupling_size_MHz": 2.17, "highest_NQR_line_MHz": 0.466}, "Sc2": {"Vzz_1e21_V_per_m2": 4.98, "asymmetry": 0.14, "Vzz_axis": "towards a neighbouring O", "isotope": "45Sc", "quadrupole_coupling_size_MHz": 26.5, "highest_NQR_line_MHz": 5.67}, "C": {"Vzz_1e21_V_per_m2": -0.31, "asymmetry": 0.95}, "O": {"Vzz_1e21_V_per_m2": -0.43, "asymmetry": 0.0, "isotope": "17O", "quadrupole_coupling_size_MHz": 0.269, "highest_NQR_line_MHz": 0.081}, "S": {"Vzz_1e21_V_per_m2": -2.23, "asymmetry": 0.42, "isotope": "33S", "quadrupole_coupling_size_MHz": 3.74, "highest_NQR_line_MHz": 1.92}}}, "structure": {"cell": {"a": 6.802, "c": 17.426}, "sites": [["Sc", "6c", 0, 0, 0.2364], ["Sc", "18h", 0.1627, 0.8373, 0.0964], ["C", "9d", 0.5, 0, 0.5], ["O", "3b", 0, 0, 0.5], ["S", "9e", 0.5, 0, 0]], "relaxed_in": "r²SCAN", "starting_structure": "a calculated one from the Alexandria database"}, "ground_state": {"method": "r²SCAN", "program": "dft", "energy_above_hull_meV_per_atom": 27, "magnetic_order": "none"}, "notes_on_the_results": {"notes": ["At C, O and S, a coarser mesh of k-points may change the gradient by up to a quarter, or by 0.04 × 10²¹ V/m² where it is small.", "Where the asymmetry is near 1, Vzz's sign and axis say little."]}, "run_times": {"this_property": ["r²SCAN single point with electric field gradients, 2 runs (15 atoms): 7 s (432 k-points) and 14 s (1,024 k-points) on 16 vCPUs (AMD EPYC)."]}}